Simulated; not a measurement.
{"formula": "Ba2V2O7", "space_group": "C2/m", "property": "band gap", "method": {"name": "HSE06, without phonons or spin–orbit coupling, but for the values that name the coupling", "program": "dft"}, "notes": ["HSE06's band edges were sought on its k-mesh, at points where the ground state's bands lie at or near their edges, and where its own levels pointed to a narrower gap. So a place that symmetry doesn't fix is usually taken from those bands, and is only rough.", "Coordinates of k are in the reciprocal axes of the conventional cell."], "caution": "The crystal's structure or ground state is in some doubt; see the notes after the results.", "values": {"band_gap_eV": 4.88, "gap_type": "indirect", "valence_top_at": "zone-boundary point k = (0, 0, 0.5)", "conduction_bottom_at": "near k = (0.42, 0, 0.01)", "least_direct_gap_eV": 5.0, "least_direct_gap_at": "zone-boundary point k = (0, 1, 0.5)", "band_gap_with_spin_orbit_eV": 4.88}, "measured": ["Measured on Ba2V2O7 (P-1): band gap 3.09 eV (powder, UV-visible absorption edge)."], "structure": {"cell": {"a": 8.005, "b": 10.128, "c": 5.053, "beta": 99.84}, "sites": [["Ba", "4g", 0, 0.2951, 0], ["V", "4i", 0.2138, 0, 0.43], ["O", "2c", 0, 0, 0.5], ["O", "4i", 0.3537, 0, 0.7186], ["O", "8j", 0.2426, 0.1368, 0.2519]], "relaxed_in": "r²SCAN", "starting_structure": "a calculated one from the Alexandria database"}, "ground_state": {"method": "r²SCAN", "program": "dft", "energy_above_hull_meV_per_atom": 64, "band_gap_eV": 3.71, "magnetic_order": "none"}, "notes_on_the_results": {"notes": ["Spin–orbit coupling doesn't change the gap in r²SCAN on this structure, and so is taken not to change HSE06's.", "The remaining notes are on the crystal's structure and ground state.", "The crystal lies 64 meV per atom above another structure of this formula, one from the Materials Project in space group P-1."], "on_the_method": {"known_error": "In our tests on 35 oxides of early transition metals to which it gave over 4 eV, HSE06's gap was always wider than the measured one, mostly an edge of absorption, by 1.0 eV on average."}}, "run_times": {"this_property": ["HSE06 single point with band energies (11 atoms, 24 k-points, bands at 5 k-points): 20 s on 16 vCPUs (AMD EPYC).", "r²SCAN+SOC single point with band energies (11 atoms, 48 k-points, with a search for the band edges over many further k-points): 16 s on 16 vCPUs (AMD EPYC).", "Together these used 9.6 vCPU-minutes.", "Of these, the runs added for a study of the band edges with spin–orbit coupling (methods run: r²SCAN+SOC) used 4.3 vCPU-minutes.", "A calculation may also rest on runs that weren't added for it."]}}